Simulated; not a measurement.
{"property": "migration barrier, by several methods", "host": "TiO2", "host_structure": "rutile", "defect": "interstitial Au", "charge": 3, "unpaired_electrons": 0, "definition": "The highest point of the lowest path that was found on which the guest can travel without end in at least one direction, counted from the defect's lowest form (a form is a relaxed local minimum), at a fixed charge and spin. As for diffusion in equilibrium, the path needn't pass through that form, though a guest that starts there has to get out of it first. The guest may take a host atom's site while that atom stays beside it (within 3.3 Å for the lowest form, unless the path has a lower one, and about 4.5 Å on the way, or 0.3 Å more in the larger cell). It leaves out the energy to form the defect, and any trapping at others. That path is r²SCAN's, for travel along [0 0 1]. A rough first look in r²SCAN tried the charges +3, +1 and −1, and set aside −1, for which it had no lowest form that held its carriers. This one was taken as the lowest of the rest over part of the gap. It needn't be the stable one at a given Fermi level.", "in_every_method": "The structures are r²SCAN's, in fixed supercells on the host's r²SCAN lattice, and the other methods' values are at those. A method shares the doubts of those that it builds on. There is no zero-point, thermal or spin–orbit term, and the two functionals have no added dispersion term. The values are for supercells with no spin polarisation, and a state with opposite moments on two parts of the defect can be lower. A charged cell has a uniform background, and no correction, which would nearly cancel in a barrier.", "check_against_measurements": "The only measured barriers of interstitials in oxides were of H, Li and He in TiO₂, SnO₂ and In₂O₃. The methods agreed far better with each other than with those. The search can miss a lower form or path, which no later method would mend, and a measured barrier can include trapping or be along a harder direction.", "methods": [{"method": "r²SCAN", "program": "dft", "how": "Plane-wave PAW DFT, on the host's r²SCAN lattice, with the supercell fixed and all atoms free. Forms were relaxed from many starts and joined by climbing-image elastic bands, in r²SCAN at 420 eV, in 72 sites with one mean-value k-point. The search then went on from its low forms and hops in 270 sites with one mean-value k-point. In all it took 88 relaxations and 84 bands in r²SCAN. r²SCAN's barrier is from single points on the deciding structures, at 520 eV with 2×2×2 k-points. Those runs were made earlier, and aren't among the times below.", "known_error": "It missed 5 measured barriers in oxides by 0.42 eV on average (at worst 1.16 too low).", "doubts": ["Some of these results are doubtful; see the notes after them."], "barrier_eV": 0.87, "notes_on_the_results": {"doubts": ["The test that the top is a first-order saddle didn't settle."]}}, {"method": "HSE06", "program": "dft", "how": "r²SCAN's value, plus the change from r²SCAN to HSE06 in self-consistent single points, in 72 sites at 520 eV with one mean-value k-point.", "known_error": "It missed 5 measured barriers in oxides by 0.44 eV on average (at worst 1.17 too low).", "barrier_eV": 0.93}, {"method": "RPA+ on r²SCAN's orbitals", "program": "dft", "how": "r²SCAN's value, plus the change from r²SCAN to exact exchange with random-phase correlation and a local short-range correction, evaluated once on r²SCAN's orbitals. That is for the whole cell of 72 sites at 500 eV, without the cores' correlation, at the one k-point (½, ½, 0).", "known_error": "It missed 5 measured barriers in oxides by 0.47 eV on average (at worst 1.16 too low). Another k-point moved its change by up to 0.24 eV in a test with a small gap, and by 0.03 or less in four others.", "barrier_eV": 0.82, "each_run_with_its_scf": ["12.0 minutes on 32 vCPUs, with 18 GiB", "11.5 minutes on 32 vCPUs, with 18 GiB"]}, {"method": "RPA+ on HSE06's orbitals", "program": "dft", "how": "HSE06's value, plus the change from HSE06 to exact exchange with random-phase correlation and a local short-range correction, evaluated once on HSE06's orbitals. That is for the whole cell of 72 sites at 500 eV, without the cores' correlation, at the one k-point (½, ½, 0).", "known_error": "It missed 5 measured barriers in oxides by 0.47 eV on average (at worst 1.16 too low). Other k-points moved its change by up to 0.05 eV in five hops in Si and Ge.", "barrier_eV": 0.85, "each_run_with_its_scf": ["15.8 minutes on 32 vCPUs, with 23 GiB", "14.9 minutes on 32 vCPUs, with 23 GiB"]}, {"method": "CCSD(T) embedded in RPA+", "program": "dft", "how": "The value in RPA+ on HSE06's orbitals, plus the change when coupled cluster with singles, doubles and perturbative triples replaces it for 56 electrons on and around 1 Au and 5 O, in the same cell and at the same k-point. It keeps about 8 to 11 virtual natural orbitals for each occupied one, with an MP2 correction for more. The rest of the crystal stays in RPA+.", "known_error": "It missed 5 measured barriers in oxides by 0.46 eV on average (at worst 1.13 too low). A larger region or more virtual orbitals moved it by up to 0.03 eV in five simple closed-shell hops.", "barrier_eV": 0.86, "each_run_with_its_scf_and_rpa": ["25.1 minutes on 32 vCPUs, with 32 GiB", "32.1 minutes on 32 vCPUs, with 32 GiB"]}], "warnings_in_those_runs": {"correlation_precision": "With these settings, the correlated method runs partly below double precision."}, "structures": {"about": "r²SCAN's places in the smaller cell, in Å, of the atoms near the change, at the minimum and then at the saddle, where like atoms are paired by nearness. The saddle needn't lie beside the minimum, so the arrows needn't show a single hop, and an atom's periodic image may be nearer to the guest than the place that is shown. A star marks CCSD(T)'s region.", "unit_cell_ang": [[4.597, 0.0, 0.0], [0.0, 4.597, 0.0], [0.0, 0.0, 2.953]], "supercell_ang": [[9.194, 0.0, 0.0], [0.0, 9.194, 0.0], [4.597, 4.597, 8.86]], "atoms": ["Au* 0.00 0.00 0.00 → 0.00 0.00 0.74", "O* -1.10 -1.61 0.00 → -1.05 -1.60 0.15", "O* 1.10 1.61 0.00 → 1.06 1.60 0.15", "O* 1.34 -0.83 1.28 → 1.61 -1.05 1.31", "O* -1.59 1.02 1.53 → -1.60 1.05 1.31", "O* -1.34 0.83 -1.28 → -1.41 0.88 -1.43", "O 1.59 -1.02 -1.53 → 1.41 -0.88 -1.42", "Ti 2.70 0.05 -0.03 → 2.66 0.04 0.00", "Ti -2.70 -0.05 0.03 → -2.66 -0.04 0.00", "O -0.86 -1.39 2.90 → -0.87 -1.41 2.91", "O 0.87 1.41 2.89 → 0.89 1.41 2.91", "Ti -0.02 -2.50 1.52 → 0.03 -2.65 1.48", "Ti 0.00 2.51 1.52 → -0.02 2.65 1.48", "Ti 0.02 2.50 -1.53 → -0.03 2.35 -1.53", "Ti 0.00 -2.51 -1.52 → 0.00 -2.37 -1.53", "Ti 2.22 0.09 2.97 → 2.35 0.02 3.01", "Ti -2.20 0.03 2.91 → -2.35 -0.01 3.01"]}, "run_times": ["r²SCAN single point, in the DFT code, 2 runs (73 atoms): 9 to 11 s each on 16 vCPUs (AMD EPYC).", "HSE06 single point, in the DFT code, 2 runs (73 atoms): 37 to 40 s each on 16 vCPUs (AMD EPYC).", "RPA+ single point on r²SCAN's orbitals, in the DFT code, 2 runs (73 atoms): 694 to 720 s each on 32 vCPUs (AMD EPYC).", "RPA+ single point on HSE06's orbitals, in the DFT code, 2 runs (73 atoms): 893 to 948 s each on 32 vCPUs (AMD EPYC).", "CCSD(T) within RPA+ single point on HSE06's orbitals, in the DFT code, 2 runs (73 atoms): 1,507 to 1,931 s each on 32 vCPUs (AMD EPYC)."]}